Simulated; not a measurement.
{"guest": "Br", "face": "IrSi(011)", "about": "Br in place of Si, from the face inwards. That bears on whether it gathers at the face of a growing film of IrSi, or is buried in it. The face was cut from the crystal with a = 5.56, b = 3.29, c = 6.27 Å, with Si outermost.", "method": "Plane-wave PAW DFT in VASP 6.6.1, with its usual datasets at 450 eV. rev-vdW-DF2 made the structures, from the proposals of the learned potential PET-MAD. RPBE, BEEF-vdW and r²SCAN+rVV10 are single points on those, with all lengths scaled to each one's own lattice. The face is an ideal one, in a small cell with no other defect, and energies are electronic unless they say otherwise. The slab is Ir32Si32, 10.3 Å thick with its lowest 20 atoms held, in a cell of 0.79 nm² by 24.1 Å. Its k-mesh is 3×3 for structures and 4×4 shifted for energies, which are extrapolated from a Gaussian smearing of 0.2 eV, and have a dipole correction. The slab's runs have no spin, and each state was tested for a magnet from one start in rev-vdW-DF2. Against rev-vdW-DF2's, lengths are +0.6% in RPBE, +0.3% in BEEF-vdW, -0.5% in r²SCAN+rVV10. The guest is counted from HBr less ½ H2, in the gas, and the atom that it replaces from solid Si, which needn't be in equilibrium with this compound.", "search": "One Si atom was replaced in each of 4 of its planes. At each site, PET-MAD relaxed 32 starts up to 1.5 Å off the site, and DFT the lowest one or two that stayed within 2.4 Å of it and left the other atoms on theirs. Any structure in which whole planes of the film had slid was set aside, even if lower, since these values are for the unfaulted film. The guest may be lower between the atoms, on top of the face, or where a neighbour has filled the site, none of which is sought here, and nor is any barrier.", "known_errors": ["Our check against measurements, mostly quoted ones, had only lone atoms in pure metals, with no halogen and only two on a lattice site. It added the interstitials' zero-point energies. For the deepest H's energy against the enthalpy of solution in the bulk, in 14 cases (H), rev-vdW-DF2 was off by a mean 0.11 eV (24% of their mean size), and by 21% in the changes between them, which met our mark. The first figure is 42% in RPBE, 52% in BEEF-vdW and 23% in r²SCAN+rVV10. For the face's state against the deepest, beside the enthalpy of segregation, in 15 cases (C, S, Si and H), rev-vdW-DF2 was off by a mean 0.29 eV (23% of their mean size), and by 56% in the changes between them, which missed our mark. The first figure is 25% in RPBE, 25% in BEEF-vdW and 30% in r²SCAN+rVV10. Those on a lattice site were off by 0.70 eV (50%) and 0.75 eV (79%), against measurements that we had marked beforehand as weak.", "In random samples, the differences between a case's states and tops moved by a mean 0.01 eV (1% of their mean size) and at most 0.10 eV, in 174 cases, with two more k-points each way in rev-vdW-DF2. Lone atoms' formation energies then moved by a mean 0.01 eV (1% of their mean size) and at most 0.14 eV, in 171 cases. The Bader charges' grid wasn't tested.", "Our DFT code, a second code with its own datasets, differed on the energies between states and tops by a mean 0.02 eV (1% of their mean size) and at most 0.14 eV, in 122 cases, and in r²SCAN+rVV10 by a mean 0.02 eV (1% of their mean size) and at most 0.15 eV, in 122 cases. It didn't repeat the formation energies.", "On lattice sites, a larger slab moved those differences in rev-vdW-DF2 by a mean 0.11 eV (13% of their mean size) and at most 0.53 eV, in 18 cases, and the formation energies by a mean 0.09 eV (5% of their mean size) and at most 0.59 eV, in 20 cases.", "Between the atoms, a larger slab moved those differences in rev-vdW-DF2 by a mean 0.08 eV (4% of their mean size) and at most 0.37 eV, in 9 cases, and the formation energies by a mean 0.05 eV (4% of their mean size) and at most 0.20 eV, in 9 cases.", "With three times the starts, on the same potential, 1 of 119 states and 1 of 15 tops were new or over 0.05 eV lower."], "sites": [{"site_under_the_outermost_atoms_Å": 0.0, "the_guest_lies": "beside or over the vacancy, rather than in it", "formation_energy_eV": {"rev-vdW-DF2": 0.88, "RPBE": 1.34, "BEEF-vdW": 0.89, "r²SCAN+rVV10": 0.94, "range": "0.46 eV, 45% of their mean size", "signs": "agree"}, "energy_over_that_at_4.5_Å_eV": {"rev-vdW-DF2": -2.88, "RPBE": -3.09, "BEEF-vdW": -3.24, "r²SCAN+rVV10": -3.23, "range": "0.36 eV, 12% of their mean size", "signs": "agree"}, "in_rev-vdW-DF2": {"move_off_the_site_Å": 1.87, "height_over_the_clean_face's_outermost_atoms_Å": 1.15, "nearest_neighbours_Å": {"Ir": [2.52, 2.63]}, "bader_charge_e": -0.26, "largest_move_of_a_film_atom_Å": 0.3, "it_and_its_neighbours_Å": "Br 0.00 0.00 1.15; Ir -0.92 1.03 -0.96; Ir 1.68 -0.84 -0.70"}}, {"site_under_the_outermost_atoms_Å": 1.5, "the_guest_lies": "in the site", "formation_energy_eV": {"rev-vdW-DF2": 3.75, "RPBE": 4.48, "BEEF-vdW": 4.11, "r²SCAN+rVV10": 4.22, "range": "0.73 eV, 18% of their mean size", "signs": "agree"}, "energy_over_that_at_4.5_Å_eV": {"rev-vdW-DF2": -0.01, "RPBE": 0.04, "BEEF-vdW": -0.01, "r²SCAN+rVV10": 0.04, "range": "0.05 eV, of values near zero", "signs": "too near zero to tell"}, "in_rev-vdW-DF2": {"move_off_the_site_Å": 0.3, "height_over_the_clean_face's_outermost_atoms_Å": -1.41, "nearest_neighbours_Å": {"Ir": [2.53, 2.54, 2.55, 2.55, 2.71, 2.78], "Si": [2.82, 3.04]}, "bader_charge_e": -0.12, "largest_move_of_a_film_atom_Å": 0.44, "it_and_its_neighbours_Å": "Br 0.00 0.00 -1.41; Ir -0.12 2.40 -0.62; Ir -2.33 0.48 -0.50; Ir 2.29 0.37 -0.37; Ir 0.92 -2.21 -0.53; Ir -0.48 -1.03 -3.88; Ir 0.88 1.52 -3.56; Si -1.39 -1.70 0.36; Si -2.73 -0.61 -2.60"}}, {"site_under_the_outermost_atoms_Å": 2.7, "the_guest_lies": "in the site", "formation_energy_eV": {"rev-vdW-DF2": 4.37, "RPBE": 5.05, "BEEF-vdW": 4.71, "r²SCAN+rVV10": 4.9, "range": "0.68 eV, 14% of their mean size", "signs": "agree"}, "energy_over_that_at_4.5_Å_eV": {"rev-vdW-DF2": 0.61, "RPBE": 0.62, "BEEF-vdW": 0.58, "r²SCAN+rVV10": 0.73, "range": "0.15 eV, 24% of their mean size", "signs": "agree"}, "in_rev-vdW-DF2": {"move_off_the_site_Å": 0.17, "height_over_the_clean_face's_outermost_atoms_Å": -2.57, "nearest_neighbours_Å": {"Ir": [2.53, 2.6, 2.61, 2.64, 2.67, 2.8], "Si": [2.93, 3.05]}, "bader_charge_e": -0.05, "largest_move_of_a_film_atom_Å": 0.6, "it_and_its_neighbours_Å": "Br 0.00 0.00 -2.57; Ir 0.22 -2.35 -3.46; Ir 2.37 -0.44 -3.54; Ir -0.99 2.21 -3.56; Ir -2.33 -0.40 -3.75; Ir -0.79 -1.47 -0.48; Ir 0.54 1.11 -0.06; Si 1.42 1.68 -4.51; Si 2.69 0.65 -1.30"}}, {"site_under_the_outermost_atoms_Å": 4.5, "the_guest_lies": "in the site", "formation_energy_eV": {"rev-vdW-DF2": 3.76, "RPBE": 4.44, "BEEF-vdW": 4.12, "r²SCAN+rVV10": 4.17, "range": "0.68 eV, 16% of their mean size", "signs": "agree"}, "in_rev-vdW-DF2": {"move_off_the_site_Å": 0.36, "height_over_the_clean_face's_outermost_atoms_Å": -4.4, "nearest_neighbours_Å": {"Ir": [2.55, 2.58, 2.6, 2.61, 2.71, 2.76], "Si": [3.0, 3.0]}, "bader_charge_e": -0.1, "largest_move_of_a_film_atom_Å": 0.58, "it_and_its_neighbours_Å": "Br 0.00 0.00 -4.40; Ir -2.27 0.47 -3.35; Ir -0.47 -0.93 -6.76; Ir -0.18 2.43 -3.47; Ir 1.11 -2.16 -3.44; Ir 2.42 0.43 -3.25; Ir 0.91 1.61 -6.44; Si -1.44 -1.69 -2.39; Si -2.72 -0.52 -5.54"}}], "doubts": ["Some of these results are doubtful; see the notes after them."], "notes_on_the_results": {"doubts": ["The state at 1.5 Å isn't the lowest that was found. A structure with the guest over 2.4 Å from the site lies 1.43 eV lower, in rev-vdW-DF2 on the structures' mesh, and such structures weren't sought for themselves.", "The state at 2.7 Å has a whole plane of the film shifted sideways by 0.3 Å, so its energy may depend on the slab's size.", "The state at 4.5 Å has a whole plane of the film shifted sideways by 0.4 Å, so its energy may depend on the slab's size."]}, "run_times": ["rev-vdW-DF2 single points on a crystal at several volumes in VASP, 2 runs (2 to 8 atoms): 395 to 931 s each on 16 vCPUs (AMD EPYC).", "RPBE single points on a crystal at several volumes in VASP, 2 runs (2 to 8 atoms): 23 to 225 s each on 16 vCPUs (AMD EPYC).", "BEEF-vdW single points on a crystal at several volumes in VASP, 2 runs (2 to 8 atoms): 395 to 875 s each on 16 vCPUs (AMD EPYC).", "r²SCAN+rVV10 single points on a crystal at several volumes in VASP, 2 runs (2 to 8 atoms): 367 to 589 s each on 16 vCPUs (AMD EPYC).", "a search with the learned potential PET-MAD, 5 runs (64 atoms): 48 to 92 s each on 16 vCPUs (AMD EPYC, Intel Xeon).", "rev-vdW-DF2 relaxation of a slab in VASP, with the learned potential PET-MAD choosing the steps, 7 runs (64 atoms): 611 to 1,583 s each on 16 vCPUs (AMD EPYC, Intel Xeon).", "rev-vdW-DF2 single point on a slab in VASP, with Bader's charges by critic2, 5 runs (64 atoms): 363 to 665 s each on 16 vCPUs (AMD EPYC, Intel Xeon).", "RPBE, BEEF-vdW and r²SCAN+rVV10 single points on a slab in VASP, 5 runs (64 atoms): 1,405 to 3,455 s each on 16 vCPUs (AMD EPYC, Intel Xeon).", "rev-vdW-DF2 test for spin in VASP, 5 runs (64 atoms): 1,101 to 1,951 s each on 16 vCPUs (AMD EPYC, Intel Xeon).", "rev-vdW-DF2 relaxation of a molecule, and its single points in four functionals, in VASP, 2 runs (2 atoms): 132 to 145 s each on 16 vCPUs (AMD EPYC)."]}